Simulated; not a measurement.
{"formula": "K5Pr4Si4O16F", "space_group": "I-4", "property": "refractive index and optical absorption", "method": {"name": "r²SCAN by independent particles, moved to HSE06's gap, without excitons, local fields, phonons or spin–orbit coupling", "program": "our DFT code"}, "notes": ["The 4f electrons of Pr are held in the core, so every transition from or to them is missing, and the real crystal can absorb light below these onsets.", "The onsets share the error of HSE06's gap. In our tests on 19 crystals other than halides to which it gave over 6 eV, HSE06 missed the measured gap, mostly an edge of absorption, by 0.65 eV on average, and was usually too narrow.", "The remaining notes are on the crystal's structure and ground state.", "Pr is calculated as trivalent, with its 4f electrons held in the core, so their moment and levels are left out. Its PAW file is pslibrary's, regenerated with an added f projector that was set by agreement with VASP.", "Pr's filled 4f level can really lie above the anions' bands, and narrow the gap greatly.", "The gap in r²SCAN is usually too narrow, unless a real 4f level lies inside it."], "values": {"refractive_index_at_long_wavelengths": 1.73, "electronic_permittivity": 3.0, "refractive_index_at_589_nm": 1.75, "refractive_index_at_589_nm_by_polarisation": {"across c": 1.76, "along c": 1.74}, "birefringence_at_long_wavelengths": 0.011, "birefringence_at_589_nm": 0.011, "abbe_number": 58, "onset_of_direct_absorption_at_1_per_μm_eV": 7.01, "onset_above_band_gap_eV": 0.17, "onset_of_direct_absorption_at_10_per_μm_eV": 7.12, "direct_absorption_at_589_nm_per_μm": 0, "efficiency_of_an_ideal_solar_cell_0.5_μm_thick_by_direct_absorption_percent": 0.0}, "structure": {"cell": {"a": 12.409, "c": 5.521}, "sites": [["K", "2a", 0, 0, 0], ["K", "8g", 0.0924, 0.3975, 0.5003], ["Pr", "8g", 0.1177, 0.8156, 0.4827], ["Si", "8g", 0.1042, 0.2453, 0.991], ["O", "8g", 0.0357, 0.2057, 0.7539], ["O", "8g", 0.0507, 0.1973, 0.2389], ["O", "8g", 0.116, 0.3764, 0.0046], ["O", "8g", 0.1997, 0.7737, 0.0538], ["F", "2b", 0, 0, 0.5]], "relaxed_in": "r²SCAN", "starting_structure": "a calculated one from the Materials Project"}, "ground_state": {"method": "r²SCAN", "program": "our DFT code", "energy_above_hull_meV_per_atom": 0, "magnetic_order_without_4f_moments": "none"}, "notes_on_the_results": {"notes": ["Every transition is moved up by 1.02 eV, which makes the least direct gap 6.84 eV, as in HSE06. That is also its band gap.", "The transition across r²SCAN's least direct gap, at Γ, is forbidden or nearly so: its Kane energy 2|p|²/m is under 0.01 eV. The first transition at that point whose mean Kane energy is 1 eV or more lies 0.24 eV higher.", "The polarisations' onsets lie close together: their spread, from where one reaches 1 per μm to where all do, is 0.06 eV.", "Up to 14 eV, the mean ε₂, smoothed, has peaks of 1.5 at 7.5 eV and 4.1 at 9.7 eV."], "on_the_method": {"known_error": "We have no test with 4f electrons held in the core, and in our tests on 54 other crystals with direct gaps over 1.2 eV, it missed the refractive index measured below the gap by 3% on average."}}, "run_times": {"this_property": ["Our DFT code, HSE06 single point with band energies (30 atoms, 24 k-points, bands at 1 k-point): 2.5 min on 16 vCPUs (AMD EPYC).", "Our DFT code, r²SCAN single point with independent-particle optics, 2 runs (30 atoms, 45 k-points): 46 s (1 k-point for the optics, 82 empty bands) and 13 min (117 empty bands) on 4 vCPUs (AMD EPYC).", "Together these used 96 vCPU-minutes."]}}